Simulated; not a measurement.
{"formula": "BaRh5Si3", "space_group": "Cmcm", "property": "Bader charges", "method": {"name": "r²SCAN, with Bader's analysis of the density", "program": "our DFT code", "known_error": "In our tests on over 100 crystals, our DFT code's and VASP's mean charges of an element differed by 0.01 e in the median, and by about 0.3 e at most, in perchlorates, where our DFT code's match a calculation with all the electrons."}, "notes": ["Sites are numbered by element in the order of the structure's list, and are given only where an element's atoms differ by 0.05 e or more.", "A Bader charge is not an oxidation state: in a salt it's usually smaller, and in an alloy it also counts how the atoms share the space.", "Our own script averages the atoms' charges, and gives any maximum of the density on a bond between two like atoms of a non-metal or metalloid to those atoms.", "Electrons between the atoms, as in an electride, count as an atom's unless the density has a maximum there."], "structure": {"cell": {"a": 3.923, "b": 12.564, "c": 12.382}, "sites": [["Ba", "4c", 0, 0.1715, 0.25], ["Rh", "4a", 0, 0, 0], ["Rh", "8f", 0, 0.1984, 0.5659], ["Rh", "8f", 0, 0.4504, 0.1439], ["Si", "4c", 0, 0.9004, 0.25], ["Si", "8f", 0, 0.3811, 0.5315]], "relaxed_in": "r²SCAN", "starting_structure": "a calculated one from the Alexandria database"}, "values": {"mean_charges_e": {"Ba": 1.29, "Rh": -0.65, "Si": 0.65}, "charges_of_unlike_sites_e": {"Rh1": -0.46, "Rh2": -0.62, "Rh3": -0.76, "Si1": 0.4, "Si2": 0.77}, "mean_basin_volumes_Å3": {"Ba": 24.2, "Rh": 18.0, "Si": 12.7}}, "ground_state": {"method": "r²SCAN", "program": "our DFT code", "energy_above_hull_meV_per_atom": 94, "magnetic_order": "none"}, "run_times": {"this_property": ["Our DFT code, r²SCAN single point with Bader charges (18 atoms, 324 k-points): 41 s on 16 vCPUs (Intel Xeon)."]}}